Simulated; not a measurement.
{"formula": "Tl3AsSe3", "space_group": "R3m", "property": "relaxed structure and ground state", "method": {"name": "PBE", "program": "VASP 6.6.1", "in_general": "The crystal is relaxed with density functional theory in VASP, a plane-wave PAW code, using PBE, a GGA functional, with spin. DFT starts from a learned potential's guess (PET-MAD or PET-OMat) where that lies near the starting structure, and from the starting structure too where the guess goes far. A few collinear magnetic orders are tried wherever a moment survives, and the relaxation keeps the starting symmetry unless such an order lowers it. All this is at 0 K, for perfectly ordered crystals, without zero-point energy, spin–orbit coupling, a Hubbard U or long-range dispersion forces. VASP gives the energies, forces and stresses, and our own optimiser moves the atoms and the cell, with the stress corrected for the finite cutoff.", "caveats": ["Spin–orbit coupling, which is left out, may narrow or close this gap. In our tests on 202 insulators with thallium, pooled over methods from PBE and r²SCAN to hybrids and G₀W₀, it took 0.15 eV off the gap in the median, and up to 1.0."]}, "values": {"volume_Å3_per_atom": 31.43, "density_g_per_cm3": 6.98, "formation_energy_eV_per_atom": -0.317, "band_gap_eV": 0.9, "least_direct_gap_eV": 0.9, "magnetic_order": "none"}, "structure": {"cell": {"a": 10.249, "c": 7.255}, "sites": [["Tl", "9b", 0.1339, 0.8661, 0], ["As", "3a", 0, 0, 0.5836], ["Se", "9b", 0.1236, 0.8764, 0.4398]], "relaxed_in": "PBE", "starting_structure": "a calculated one from the Materials Project", "before_relaxation": {"space_group": "R3m", "cell": {"a": 10.11, "c": 7.133}, "sites": [["Tl", "9b", 0.1321, 0.8679, 0], ["As", "3a", 0, 0, 0.5914], ["Se", "9b", 0.1235, 0.8765, 0.4455]]}}, "notes_on_the_results": {"notes": ["Relaxed Tl₃AsSe₃: space group R3m, 7 atoms in the primitive cell, 31.43 Å³ per atom, 6.98 g/cm³", "Neighbours: Tl has 5 Se (2 at 3.19, 1 at 3.20 and 2 at 3.66 Å) [1 more Se at 4.07 Å]. As has 3 Se at 2.43 Å [AsSe₃ trigonal pyramid]. Se has 1 As at 2.43 Å and 5 Tl (2 at 3.19, 1 at 3.20 and 2 at 3.66 Å). The shortest Tl–As distance is 3.84 Å and Tl–Tl 3.95 Å.", "Formation energy: −0.317 eV per atom, from hcp Tl (space group P6_3/mmc), grey As (space group R-3m) and trigonal Se (space group P3_121).", "Magnetism: no moments survive from a start with parallel spins.", "Band gap (PBE): 0.90 eV, direct, at the zone-boundary point k = (0, 1, 0.5). Spin–orbit coupling, which is left out, may narrow or close this gap. In our tests on 202 insulators with thallium, pooled over methods from PBE and r²SCAN to hybrids and G₀W₀, it took 0.15 eV off the gap in the median, and up to 1.0. Here k is in the reciprocal axes of the conventional cell."]}, "run_times": {"this_calculation": ["VASP, PBE single point (7 atoms, 3×3×3 k-mesh, spin-polarised, light settings): 32 s on 16 vCPUs (AMD EPYC).", "The learned potential PET-OMat, finite-difference Hessian to precondition DFT's relaxation, 2 runs (7 atoms): 11 s each on 4 vCPUs (AMD EPYC).", "VASP, PBE relaxation, 2 runs (7 atoms): 68 s (3×3×3 k-mesh, 5 steps) and 86 s (5×5×5 k-mesh, 4 steps) on 16 vCPUs.", "VASP, PBE single point with band energies (7 atoms, 54 k-points, bands at 68 k-points): 59 s on 16 vCPUs (AMD EPYC).", "Together these used 67 vCPU-minutes."]}}